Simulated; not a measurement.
{"formula": "Y2PdAg3", "space_group": "Pmm2", "property": "plasma frequency and Fermi velocity", "method": {"name": "r²SCAN", "program": "The DFT code and BoltzTraP2 26.3.1", "known_error": "In our tests on 28 metals, its plasma frequencies missed the measured ones by 13% in the median and were mostly too high, most of all in the magnets Fe and FeSn, at 1.7 and 2.6 times the measured."}, "notes": ["BoltzTraP2 interpolated the bands from 272 irreducible k-points. The sums over the Fermi surface are at 300 K, without spin–orbit coupling. The plasma frequency is Drude's, unscreened. All electrons are taken to have one mean free path λ, which isn't calculated. Correlations that make electrons heavier are left out."], "structure": {"cell": {"a": 3.447, "b": 4.688, "c": 8.015}, "sites": [["Y", "1a", 0, 0, 0], ["Y", "1b", 0, 0.5, 0.4559], ["Pd", "1c", 0.5, 0, 0.3079], ["Ag", "1c", 0.5, 0, 0.6434], ["Ag", "1d", 0.5, 0.5, 0.1383], ["Ag", "1d", 0.5, 0.5, 0.8037]], "relaxed_in": "r²SCAN", "starting_structure": "a calculated one from the Alexandria database"}, "values": {"plasma_frequency_eV": 4.69, "rms_fermi_velocity_1e5_m_per_s": 5.29, "resistivity_times_mean_free_path_1e-16_ohm_m2": 13.0, "lowest_plasma_frequency_eV": 3.4, "highest_plasma_frequency_eV": 5.45, "resistivity_times_mean_free_path_along_best_axis_1e-16_ohm_m2": 10.2, "resistivity_times_mean_free_path_along_worst_axis_1e-16_ohm_m2": 20.2}, "ground_state": {"method": "r²SCAN", "program": "dft", "energy_above_hull_meV_per_atom": 86, "magnetic_order": "none"}, "notes_on_the_results": {"notes": ["The plasma frequency is 5.45 eV along b, 4.98 along c and 3.40 along a, with a root mean square of 4.69. On their own k-mesh, these sums have 0.65 states per eV and atom at the Fermi level.", "The resistivity times λ is 10.2 × 10⁻¹⁶ Ω m² along b, 12.1 along c and 20.2 along a, with a harmonic mean of 13.0."]}, "run_times": {"this_property": ["r²SCAN single point with band energies (6 atoms, 336 k-points, bands at 112 k-points): 30 s on 4 vCPUs (AMD EPYC).", "r²SCAN single point with band energies, 2 runs (6 atoms, 336 k-points): 11 s (bands at 272 k-points) and 15 s (bands at 320 k-points) on 16 vCPUs (AMD EPYC).", "BoltzTraP2, band interpolation and Boltzmann transport, 2 runs (6 atoms, 6 bands): 9 s (112 irreducible k-points) and 9 s (272 irreducible k-points) on 4 vCPUs (AMD EPYC).", "Together these used 10 vCPU-minutes."]}}